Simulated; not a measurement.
{"formula": "Cu2HgSiTe2S2", "space_group": "C2", "property": "piezoelectric response", "method": {"name": "r²SCAN, from the Berry phases and stresses of strained cells, the Born charges and the vibrations at Γ, at 0 K", "program": "dft", "known_error": "In our tests of r²SCAN on three crystals like wurtzite, d₃₃ was 2 to 20% from the measured one, and a soft crystal's coefficients, or those whose electrons' and atoms' parts largely cancel, can be much further off."}, "notes": ["The coefficients are the independent ones of one domain, in Voigt's notation, with x along a and y in the plane of a and b. e is for a held strain, and d for a free crystal. Both change sign in the inverted crystal.", "The values leave out spin–orbit coupling.", "The remaining notes are on the crystal's structure and ground state.", "r²SCAN puts Cu's and Ag's filled d levels too high, so such a compound's gap is typically 0.6 to 1.1 eV too narrow, and can close."], "structure": {"cell": {"a": 12.314, "b": 5.816, "c": 5.8, "beta": 116.01}, "sites": [["Cu", "4c", 0.2499, 0, 0.3033], ["Hg", "2a", 0, 0.5007, 0], ["Si", "2b", 0, 0.0482, 0.5], ["Te", "4c", 0.1412, 0.7927, 0.861], ["S", "4c", 0.1261, 0.2376, 0.4032]], "relaxed_in": "r²SCAN", "starting_structure": "a calculated one from the Open Quantum Materials Database"}, "values": {"largest_longitudinal_e_C_per_m2": 0.38, "largest_longitudinal_d_pC_per_N": 3.9, "largest_shear_d_pC_per_N": 9.9, "size_of_hydrostatic_d_pC_per_N": 3.5, "largest_longitudinal_g_mV_m_per_N": 28.9, "largest_thickness_coupling_k2_percent": 1.0, "largest_shear_thickness_coupling_k2_percent": 1.7, "largest_clamped_film_e31f_C_per_m2": 0.37, "largest_harvesting_figure_GPa": 1.0, "e_C_per_m2": {"e14": 0.09, "e16": 0.14, "e21": 0.41, "e22": 0.25, "e23": 0.04, "e25": -0.15, "e34": -0.11, "e36": -0.31}, "d_pC_per_N": {"d14": 2.5, "d16": 3.8, "d21": 3.2, "d22": 2.1, "d23": -1.8, "d25": -4.3, "d34": -2.9, "d36": -8.4}, "elastic_constants_GPa": {"C11": 100, "C12": 52.9, "C13": 40.7, "C22": 87.7, "C23": 52.8, "C33": 92.4, "C44": 36.5, "C55": 23.8, "C66": 36.7, "C15": -12.2, "C25": 2.7, "C35": 7.7, "C46": 0.7}}, "ground_state": {"method": "r²SCAN", "program": "dft", "energy_above_hull_meV_per_atom": 76, "magnetic_order": "none"}, "notes_on_the_results": {"notes": ["The longitudinal e is largest in size along (x, y, z) = (−0.69, −0.69, 0.25), at −0.38 C/m². Of that, +0.70 comes from the electrons with the atoms held, and −1.08 from the atoms' shifts.", "A plate's most nearly longitudinal thickness vibration has a coupling k² of up to 1.0%, with the plate's normal along (x, y, z) = (−0.65, 0.72, 0.25). Along it, the static permittivity with the cell held is 15.4, and the stiffness against stretching is 111 GPa. A shear thickness vibration's k² is up to 1.7%, with the normal along (x, y, z) = (−0.24, 0.70, 0.67). Its motion is along (x, y, z) = (0.95, 0.00, 0.31), with an e of 0.30 C/m² in size and a stiffness at zero field of 36.1 GPa. The static permittivity along that normal is 16.5.", "In a film that its substrate holds in the plane, the transverse coefficient e₃₁,f, which is the charge on its faces for a stretch in the plane, is up to 0.37 C/m² in size, with the film's normal along (x, y, z) = (0.37, 0.55, 0.75). With that normal, e₃₁,f is +0.37 C/m² for a stretch along (x, y, z) = (0.84, −0.54, −0.02), against +0.15 for one across that. Of the +0.37, −0.58 comes from the electrons with the atoms held, and +0.95 from the atoms' shifts. The harvesting figure e₃₁,f²/ε is up to 1.0 GPa, with the normal along (x, y, z) = (0.39, 0.55, 0.74), where the film's relative permittivity is 15.7.", "In size, the largest longitudinal d is 3.9 pC/N, along (x, y, z) = (−0.68, −0.68, 0.26). The largest voltage coefficient g of a plate with electrodes on its faces, which is d over the free crystal's permittivity, both along its normal, is 28.9 mV m/N, along (x, y, z) = (−0.74, 0.63, 0.24). The largest shear coefficient of any cut is 9.9 pC/N in size, with the field along c, which is (x, y, z) = (−0.44, 0.00, 0.90), and the shear in the plane normal to the field. The hydrostatic coefficient, which is the polarisation that an equal pressure on all sides gives, is 3.5 pC/N in size. For a field along the polar axis, in whichever sense gives the larger result, the least of the three principal strain coefficients is −2.6 pC/N."]}, "run_times": {"this_property": ["r²SCAN DFPT Γ-point phonons, permittivity and Born charges with their ground state (8 atoms, 216 k-points, further k-points of its own for the field's response): 2.5 min on 16 vCPUs (AMD EPYC).", "r²SCAN single point with Berry-phase polarisation, 9 runs (8 atoms, 8×8×8 k-mesh): 17 to 30 s each on 16 vCPUs (AMD EPYC), summing to 3.3 min.", "Together these used 93 vCPU-minutes."]}}